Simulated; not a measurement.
{"material": "amorphous SiO₂/largely crystalline HfO₂ with an oxide layer of 50% Ca and 50% Y", "family": "dipole layers between amorphous silica and largely crystalline hafnia", "design": {"dopant": "Ca", "codopant": "Y", "share": 50}, "added_cations_1e14_per_cm2": {"Ca": 3.63, "Y": 3.63}, "method": "Learned potentials made this structure. NEP89 quenched the two films, and PET-MAD relaxed them, and then, with every mass set to 25 u, melted the middle of the stack at 5000 K, held it at 3200 K for 4.5 ps, cooled it to 1400 K in 9 ps and then to 100 K, and relaxed it. r²SCAN at 500 eV (PAW, Γ point, dipole correction) then relaxed it for up to 12 steps, towards 0.12 eV/Å. Atoms tagged 0 stayed where the potentials put them, and those tagged 2 moved as one body. The undoped stacks' and crystalline oxides' values were calculated beforehand in the DFT code, with the same PAW files. A threshold shift is the vacuum step of a blank, which is the same stack with a layer of HfO₂, less this stack's.", "check_against_measurements": "This method missed its check: for six elements, differences between mean shifts were 0.32 V off, where 0.25 was allowed and predicting no change gives 0.44. That supports a large change's direction, and not its size. The other quantities are unchecked. No measured shift was compared for Ca. Measured with Y alone, in other stacks: −0.14 V for 0.1 nm of its oxide, and −0.22 V for 0.7 nm (Zheng et al., IEEE Transactions on Electron Devices, 2022).", "limits": "There is no silicon channel, gate metal or fixed charge, and the layer was put at the interface by hand. The potentials have no explicit long-range electrostatics. PET-MAD's energies favour large dipoles more than r²SCAN's do, so it probably exaggerates differences between layers. The slab's free faces can set its gap. The melt's height is fixed by an assumed volume for each oxide, which the added thickness mostly repeats.", "note": "This is one small glass. Its step scatters from glass to glass by 0.6 to 1.2 V, depending on the layer, so only the mean of many is a prediction. A state's shares are as the DFT code divides it among the atoms, and another division would give other shares.", "zero_of_the_shifts": "The blank only adds HfO₂ to HfO₂, which should shift nothing, yet its vacuum step lies 0.26 ± 0.05 V from that of the stack with no layer, for an unknown cause. So the zero of these shifts is unsure by about that much, and those from the blank were mostly more negative than the measured ones.", "threshold_shift_of_all_cells_V": {"mean": -0.735, "standard_error": 0.08, "cells": 128, "mean_from_the_stack_with_no_layer": -0.47}, "r2SCAN": {"vacuum_step_hafnia_less_silica_eV": -0.306, "slab_gap_eV": 4.197, "highest_filled_state_shares": {"O": 0.94, "Si": 0.0, "Hf": 0.04, "Ca": 0.01, "Y": 0.01}, "lowest_empty_state_shares": {"O": 0.7, "Si": 0.22, "Hf": 0.01, "Ca": 0.03, "Y": 0.04}, "threshold_shift_V": -1.524, "largest_force_left_eV_per_angstrom": 0.097, "dopants": {"Ca": {"effective_coordination_number": 4.9, "oxygen_bond_angstrom": 2.371, "share_of_its_oxygens_on_Si": 0.17, "share_of_its_oxygens_on_Hf": 0.78}, "Y": {"effective_coordination_number": 4.96, "oxygen_bond_angstrom": 2.236, "share_of_its_oxygens_on_Si": 0.18, "share_of_its_oxygens_on_Hf": 0.71}}, "Si_O_Si_bridges": 46, "oxygens_on_one_Si": 4, "O_O_bonds": 0}, "structure_from_the_learned_potentials": {"cell_angstrom": [10.5, 10.5, 29.0], "elements": "O O Si O O Si O O O O Si Si O Si O O Si Si Si O Si O O O Si Si O O O O Si Si O O O O Si O O O O O Si O Si Si O Si O O O O Si O O O O O O O O Si O Si Si Si O O Si O O O O O Hf O O O O O O Hf Hf Hf Hf O Hf Hf O O O O O O O Hf O Hf O O O O O O Hf O Hf Hf O O Hf O Hf O O O O O Hf Hf Hf O O Hf O O O Hf O O O Hf Hf O O Hf O O O O Hf Hf O O Ca Y O O O O Ca Ca Ca O O Y O Y Y O O O", "tags": "100111001101111001110010100101000110100000010100001100010110011111110101211221212111122111112222212112211222112221221111111122221112212212112222111111111111111111", "positions_angstrom": [[9.443, 8.673, 11.943], [4.109, 6.675, 7.416], [1.584, 4.051, 7.94], [9.176, 0.725, 11.555], [7.441, 5.12, 11.01], [1.226, 4.367, 11.135], [2.352, 7.379, 5.663], [8.678, 5.124, 7.556], [3.551, 2.256, 9.861], [8.703, 3.326, 9.598], [1.629, 8.667, 6.384], [10.108, 8.732, 13.448], [0.969, 7.761, 13.325], [1.462, 9.11, 9.507], [6.726, 0.498, 12.308], [1.655, 8.47, 8.01], [7.398, 9.168, 8.472], [1.926, 7.28, 12.099], [8.086, 1.333, 12.625], [2.369, 3.414, 11.837], [3.836, 0.393, 6.241], [2.869, 3.189, 7.472], [5.943, 7.198, 13.517], [0.127, 3.354, 7.775], [4.951, 7.653, 12.374], [7.943, 5.652, 6.192], [7.91, 9.407, 5.372], [10.473, 9.695, 9.734], [6.96, 10.434, 7.552], [1.794, 8.038, 10.685], [5.672, 6.67, 7.836], [6.789, 10.482, 5.932], [5.194, 10.15, 5.691], [2.476, 10.34, 9.771], [8.321, 1.311, 14.185], [5.534, 3.272, 6.598], [9.248, 9.798, 10.798], [0.074, 8.82, 5.896], [6.182, 8.06, 8.532], [6.534, 6.389, 6.505], [7.602, 4.289, 5.32], [2.514, 9.981, 5.989], [3.943, 3.288, 6.242], [5.106, 0.211, 10.132], [9.007, 8.393, 6.098], [5.268, 0.261, 11.74], [3.984, 0.674, 7.847], [2.973, 6.073, 6.41], [8.116, 2.613, 7.223], [3.692, 1.853, 5.487], [0.156, 10.185, 13.812], [1.555, 4.392, 9.561], [9.042, 3.619, 8.071], [3.614, 4.779, 5.588], [7.008, 1.477, 5.287], [5.321, 6.78, 11.01], [8.846, 6.849, 5.546], [1.413, 5.773, 11.887], [9.145, 7.846, 14.405], [8.65, 8.45, 7.697], [5.913, 5.393, 8.804], [3.758, 0.729, 9.394], [10.117, 4.163, 11.559], [8.542, 3.893, 11.085], [3.836, 2.897, 11.312], [5.888, 5.344, 10.476], [7.87, 2.868, 12.106], [4.926, 4.128, 11.106], [7.038, 2.917, 6.057], [7.876, 9.55, 9.958], [1.665, 5.462, 7.161], [4.388, 1.615, 12.233], [0.495, 5.96, 23.707], [4.221, 5.522, 15.79], [2.695, 4.222, 19.579], [8.135, 7.701, 21.698], [5.415, 0.706, 21.893], [2.83, 2.518, 15.31], [8.18, 2.45, 23.652], [3.981, 9.49, 19.973], [0.49, 2.46, 23.712], [7.985, 0.899, 19.636], [2.557, 7.689, 19.516], [2.707, 4.221, 16.179], [5.051, 9.504, 18.044], [0.488, 9.463, 23.713], [6.888, 4.201, 23.279], [7.994, 7.491, 19.586], [9.006, 9.466, 19.965], [6.259, 0.445, 18.844], [9.043, 7.806, 17.918], [6.879, 2.756, 19.468], [8.136, 4.199, 21.694], [8.18, 9.446, 23.658], [5.415, 4.206, 21.889], [1.637, 7.711, 23.284], [0.165, 0.708, 21.896], [2.603, 0.661, 19.56], [2.885, 7.717, 21.697], [10.09, 9.64, 16.324], [1.541, 2.411, 19.755], [8.135, 0.698, 21.7], [5.415, 7.709, 21.892], [4.061, 5.989, 19.992], [5.28, 2.31, 18.318], [0.163, 7.711, 21.897], [4.3, 2.456, 22.179], [6.886, 7.701, 23.282], [9.092, 0.878, 18.038], [8.222, 4.519, 14.74], [1.635, 0.711, 23.287], [8.185, 5.945, 23.653], [9.551, 2.455, 22.181], [9.179, 3.914, 17.84], [5.739, 2.454, 23.707], [2.931, 9.462, 23.657], [9.39, 2.465, 20.069], [4.067, 2.406, 20.063], [8.234, 4.246, 19.584], [10.455, 9.406, 18.303], [0.887, 0.424, 15.557], [1.216, 0.598, 17.884], [3.809, 7.828, 17.821], [0.142, 2.39, 18.196], [2.886, 4.209, 21.694], [2.936, 5.961, 23.648], [2.933, 2.464, 23.655], [9.553, 5.955, 22.18], [3.908, 0.808, 17.879], [4.062, 4.053, 17.993], [1.581, 5.912, 19.583], [9.549, 9.458, 22.184], [6.884, 0.701, 23.284], [6.38, 8.188, 18.715], [5.742, 5.954, 23.703], [4.303, 5.958, 22.175], [6.945, 5.702, 19.224], [0.165, 4.206, 21.895], [9.352, 5.949, 20.057], [1.405, 9.464, 19.852], [1.64, 4.208, 23.282], [4.298, 9.458, 22.182], [5.738, 9.454, 23.71], [2.886, 0.715, 21.7], [4.358, 0.881, 15.387], [8.3, 2.689, 15.865], [3.4, 7.247, 12.736], [1.283, 5.593, 15.631], [6.11, 2.571, 16.514], [0.005, 2.209, 16.116], [0.136, 5.903, 17.804], [2.517, 7.69, 15.813], [10.09, 5.643, 14.14], [4.811, 9.291, 12.244], [5.895, 9.684, 16.253], [6.231, 5.491, 14.769], [1.244, 7.902, 17.852], [7.824, 8.522, 16.114], [5.23, 6.138, 17.943], [2.602, 9.952, 15.491], [6.783, 6.658, 16.375], [1.493, 3.961, 17.821]]}, "structure_after_r2SCAN": {"cell_angstrom": [10.5, 10.5, 29.0], "elements": "O O Si O O Si O O O O Si Si O Si O O Si Si Si O Si O O O Si Si O O O O Si Si O O O O Si O O O O O Si O Si Si O Si O O O O Si O O O O O O O O Si O Si Si Si O O Si O O O O O Hf O O O O O O Hf Hf Hf Hf O Hf Hf O O O O O O O Hf O Hf O O O O O O Hf O Hf Hf O O Hf O Hf O O O O O Hf Hf Hf O O Hf O O O Hf O O O Hf Hf O O Hf O O O O Hf Hf O O Ca Y O O O O Ca Ca Ca O O Y O Y Y O O O", "tags": "100111001101111001110010100101000110100000010100001100010110011111110101211221212111122111112222212112211222112221221111111122221112212212112222111111111111111111", "positions_angstrom": [[9.532, 8.746, 11.905], [4.109, 6.675, 7.416], [1.584, 4.051, 7.94], [9.228, 0.795, 11.46], [7.471, 5.129, 11.005], [1.277, 4.341, 11.134], [2.352, 7.379, 5.663], [8.678, 5.124, 7.556], [3.588, 2.229, 9.854], [8.702, 3.338, 9.594], [1.629, 8.667, 6.384], [10.274, 8.83, 13.372], [1.091, 7.816, 13.224], [1.542, 9.095, 9.511], [6.82, 0.49, 12.358], [1.655, 8.47, 8.01], [7.398, 9.168, 8.472], [2.04, 7.251, 12.046], [8.185, 1.357, 12.597], [2.403, 3.359, 11.817], [3.836, 0.393, 6.241], [2.869, 3.189, 7.472], [6.1, 7.247, 13.402], [0.127, 3.354, 7.775], [5.058, 7.67, 12.305], [7.943, 5.652, 6.192], [7.91, 9.407, 5.372], [10.579, 9.751, 9.721], [6.96, 10.434, 7.552], [1.851, 7.934, 10.602], [5.672, 6.67, 7.836], [6.789, 10.482, 5.932], [5.194, 10.15, 5.691], [2.632, 10.243, 9.82], [8.531, 1.342, 14.132], [5.534, 3.272, 6.598], [9.325, 9.848, 10.749], [0.074, 8.82, 5.896], [6.182, 8.06, 8.532], [6.534, 6.389, 6.505], [7.602, 4.289, 5.32], [2.514, 9.981, 5.989], [3.943, 3.288, 6.242], [5.255, 0.276, 10.092], [9.007, 8.393, 6.098], [5.386, 0.276, 11.71], [3.984, 0.674, 7.847], [2.973, 6.073, 6.41], [8.116, 2.613, 7.223], [3.692, 1.853, 5.487], [0.383, 10.278, 13.656], [1.598, 4.395, 9.556], [9.042, 3.619, 8.071], [3.614, 4.779, 5.588], [7.008, 1.477, 5.287], [5.36, 6.778, 10.947], [8.846, 6.849, 5.546], [1.517, 5.729, 11.919], [9.342, 7.97, 14.369], [8.65, 8.45, 7.697], [5.913, 5.393, 8.804], [3.848, 0.707, 9.405], [10.168, 4.159, 11.516], [8.58, 3.908, 11.088], [3.884, 2.878, 11.299], [5.92, 5.333, 10.465], [7.884, 2.882, 12.089], [4.953, 4.125, 11.088], [7.038, 2.917, 6.057], [7.943, 9.561, 9.93], [1.665, 5.462, 7.161], [4.488, 1.614, 12.203], [0.882, 6.092, 23.563], [4.589, 5.687, 15.694], [3.08, 4.345, 19.444], [8.522, 7.834, 21.555], [5.802, 0.838, 21.75], [3.248, 2.738, 15.116], [8.566, 2.582, 23.509], [4.38, 9.622, 19.832], [0.876, 2.593, 23.568], [8.367, 1.036, 19.493], [2.956, 7.814, 19.392], [3.078, 4.387, 16.051], [5.427, 9.644, 17.923], [0.875, 9.595, 23.57], [7.274, 4.333, 23.136], [8.384, 7.614, 19.458], [9.397, 9.601, 19.825], [6.641, 0.589, 18.692], [9.461, 7.898, 17.816], [7.258, 2.892, 19.31], [8.522, 4.331, 21.551], [8.566, 9.579, 23.515], [5.801, 4.338, 21.746], [2.024, 7.844, 23.141], [0.552, 0.84, 21.752], [2.98, 0.797, 19.421], [3.272, 7.85, 21.554], [10.454, 9.72, 16.202], [1.916, 2.535, 19.613], [8.522, 0.83, 21.556], [5.801, 7.841, 21.748], [4.452, 6.133, 19.849], [5.654, 2.442, 18.177], [0.549, 7.843, 21.754], [4.686, 2.589, 22.036], [7.272, 7.834, 23.139], [9.46, 0.998, 17.891], [8.543, 4.591, 14.574], [2.022, 0.843, 23.144], [8.571, 6.078, 23.51], [9.937, 2.588, 22.038], [9.54, 4.043, 17.689], [6.125, 2.586, 23.563], [3.318, 9.595, 23.514], [9.773, 2.598, 19.914], [4.448, 2.536, 19.916], [8.603, 4.382, 19.443], [10.849, 9.525, 18.184], [1.168, 0.52, 15.387], [1.584, 0.727, 17.738], [4.199, 7.965, 17.693], [0.517, 2.517, 18.048], [3.273, 4.341, 21.55], [3.323, 6.093, 23.505], [3.32, 2.596, 23.512], [9.939, 6.087, 22.037], [4.277, 0.942, 17.728], [4.438, 4.188, 17.86], [1.978, 6.04, 19.467], [9.935, 9.59, 22.041], [7.271, 0.833, 23.141], [6.843, 8.35, 18.456], [6.129, 6.087, 23.56], [4.69, 6.09, 22.032], [7.322, 5.85, 19.105], [0.551, 4.338, 21.752], [9.741, 6.072, 19.908], [1.797, 9.605, 19.727], [2.027, 4.341, 23.139], [4.685, 9.59, 22.039], [6.124, 9.586, 23.567], [3.272, 0.847, 21.557], [4.676, 1.015, 15.268], [8.641, 2.808, 15.748], [3.512, 7.26, 12.686], [1.654, 5.76, 15.519], [6.462, 2.739, 16.372], [0.356, 2.325, 15.953], [0.516, 6.043, 17.728], [2.883, 7.846, 15.712], [10.378, 5.786, 14.132], [4.902, 9.296, 12.141], [6.186, 9.81, 16.102], [6.566, 5.576, 14.646], [1.643, 8.031, 17.739], [8.114, 8.638, 16.112], [5.606, 6.261, 17.806], [2.902, 10.105, 15.294], [7.165, 6.724, 16.243], [1.86, 4.09, 17.688]]}, "run_times": ["melt and quench of 2 cells with the learned potential PET-MAD, 64 runs (162 atoms): 2,284 to 5,014 s each on 4 vCPUs (AMD EPYC, Intel Xeon).", "r²SCAN relaxation, 128 runs (162 atoms): 101 to 951 s each on 16 vCPUs (AMD EPYC, Intel Xeon).", "HSE06 single point, 4 runs (162 atoms): 421 to 576 s each on 16 vCPUs (AMD EPYC)."]}